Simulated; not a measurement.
{"formula": "La2TiS5", "space_group": "Pnma", "property": "Bader charges", "method": {"name": "r²SCAN, with Bader's analysis of the density", "program": "our DFT code", "known_error": "In our tests on over 100 crystals, our DFT code's and VASP's mean charges of an element differed by 0.01 e in the median, and by about 0.3 e at most, in perchlorates, where our DFT code's match a calculation with all the electrons."}, "notes": ["Sites are numbered by element in the order of the structure's list, and are given only where an element's atoms differ by 0.05 e or more.", "A Bader charge is not an oxidation state: in a salt it's usually smaller, and in an alloy it also counts how the atoms share the space.", "Our own script averages the atoms' charges, and gives any maximum of the density on a bond between two like atoms of a non-metal or metalloid to those atoms."], "structure": {"cell": {"a": 11.31, "b": 8.161, "c": 7.338}, "sites": [["La", "8d", 0.1696, 0.0017, 0.0733], ["Ti", "4c", 0.0096, 0.25, 0.5744], ["S", "4c", 0.0077, 0.25, 0.933], ["S", "4c", 0.1907, 0.25, 0.3771], ["S", "4c", 0.2988, 0.25, 0.859], ["S", "8d", 0.0633, 0.5304, 0.6775]], "relaxed_in": "r²SCAN", "starting_structure": "a calculated one from the Alexandria database"}, "values": {"mean_charges_e": {"La": 1.9, "Ti": 1.86, "S": -1.13}, "charges_of_unlike_sites_e": {"S1": -1.13, "S2": -1.21, "S3": -1.19, "S4": -1.07}, "mean_basin_volumes_Å3": {"La": 19.7, "Ti": 9.4, "S": 24.1}}, "ground_state": {"method": "r²SCAN", "program": "our DFT code", "energy_above_hull_meV_per_atom": 17, "magnetic_order": "none"}, "notes_on_the_results": {"notes": ["The remaining notes are on the crystal's structure and ground state.", "At its size, the gap in r²SCAN is typically 20 to 40% too narrow, by our tests, and can be under half the real one."]}, "run_times": {"this_property": ["Our DFT code, r²SCAN single point with Bader charges (32 atoms, 72 k-points): 21 s on 16 vCPUs (AMD EPYC)."]}}